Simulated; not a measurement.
{"subject": "Diffusion of one Nb adatom on bare TiN(111), ending in Ti", "series": ["Adatoms on bare TiN(111), ending in Ti, in which the adatom changes", "Nb adatoms on bare faces of compounds and semiconductors, in which the substrate changes"], "substrate": "The cell has Ti₄₈N₃₆O₁₂ and one adatom, in 10.35 × 10.35 Å at 120°, and is 23.7 Å high. The slab was cut from the bulk crystal, with 7 atomic layers, of which 4 are Ti. The lowest 3 are held at the bulk's places. A held layer of O covers its back. Its lattice constants are r²SCAN+rVV10's. This slab's lowest state is magnetic in r²SCAN+rVV10, and more weakly so in RPBE, which wasn't checked against a measurement. In rev-vdW-DF2 the slab's moments of over 0.3 μB are all parallel. The clean slab was relaxed in each semilocal method, also from one random shake, which found nothing lower by over 0.02 eV.", "method": {"rev-vdW-DF2": "Plane-wave PAW in the DFT code, with a cutoff of 510 eV (the middle of a smooth one), 3 × 3 k-points centred on Γ, Gaussian smearing of 0.15 eV extrapolated to zero, and a dipole correction. Spin is collinear, with a free moment. Each site and saddle is converged to 0.03 eV/Å on DFT's own forces, and each saddle's DFT curvature along its path is negative or nearly zero, unless a doubt says otherwise. Forces had an SCF tolerance of 1e-6 eV an atom, which is looser than the default. Each energy had the default, and the program's search for lower electronic states. In a magnetic slab that search keeps the order of the slab's moments.", "r²SCAN+rVV10": "Converged in the same way in the same cell, with a cutoff of 570 eV. Its points began at rev-vdW-DF2's, and it had no search of its own for other sites or paths.", "RPBE": "Converged in the same way in the same cell, with a cutoff of 510 eV. Its points began at rev-vdW-DF2's, and it had no search of its own for other sites or paths.", "search": "The learned potential PET-MAD-S v1.6.0, corrected to this case's 21 rev-vdW-DF2 points, proposed the structures. From 6 unlike places it found 1 site and traced 1 path between sites. Exchange with the surface's atoms isn't covered. Every energy here is DFT's, but which sites a saddle joins, and the stability of each point in other directions, rest on that corrected potential.", "left_out": "The energies have no zero-point or thermal part, and no spin–orbit coupling. The cell is neutral, and the surface has no defects but those named."}, "known_errors": ["Against 87 measured barriers on flat faces, mostly of metals, r²SCAN+rVV10's median error is 26% (0.08 eV), more often too high than too low, which misses our mark of 20%. Between cases that share an adatom or a substrate and differ by over 0.1 eV, it has the right order in 169 of 186 pairs, with a mean error of 47% of the mean difference. The measurements have errors too, and those of different laboratories sometimes differ severalfold. Only 9 of them aren't on metals (Ge(001), Si(001), TiO2(110), graphene), and there the median error is 31% (0.09 eV), or 26% in PBEsol.", "Against 26 measured adsorption energies of metal atoms, nearly all on metals, r²SCAN+rVV10's median error is 26% (0.53 eV; always guessing the measured median gives 15%), and it binds too strongly in 21. That misses our mark of 10%.", "A harder search from other starts, begun on another potential, was made for 19 random cases of this sort (4 slower ones, on the less symmetric faces above all, had not ended, and may do worse). It changed 1 of 18 barriers by over 0.03 eV (+0.12 eV), and 3 more had a value in only one of the searches. Rearranged structures are only met by chance, and it met one over 0.1 eV below the usual search's lowest in 4 of those cases. In one its lowest site was 0.1 eV (3%) lower.", "Thicker or wider slabs of this sort weren't tried with an adatom."], "meanings": "An adsorption energy is from the clean slab and the free atom, and is negative where the atom binds. A barrier for hopping is the highest saddle on the lowest route that was found from the adatom's lowest site to a copy of it, less that site's energy. A structure counts as rearranged, and not as a site, if an atom of the slab has left its place, or if the adatom lies over 2 Å below where it would touch the slab from above (by covalent radii).", "doubts": ["Some of these results are doubtful; see the notes after them."], "energies_eV": {"barrier for hopping, in the easiest direction": {"rev-vdW-DF2": 0.195, "r²SCAN+rVV10": 0.2, "RPBE": 0.181}, "adsorption energy": {"rev-vdW-DF2": -5.751, "r²SCAN+rVV10": -5.398, "RPBE": -5.009}}, "agreement_between_methods": ["The barrier for hopping spans 0.019 eV among these 3 methods, or 10% of their mean size.", "The adsorption energy spans 0.742 eV among these 3 methods, or 14% of their mean size.", "They agree on the sign of each energy that more than one of them gives."], "rates_per_second": {"about": "At 25, 100, 250 and 400 °C, for crossing one copy of that saddle from the site that its barrier counts from, by transition-state theory with no tunnelling or recrossing. Every method takes rev-vdW-DF2's prefactors, which treat the adatom alone, on a held slab, as a quantum harmonic oscillator. The prefactors haven't been checked against measurements, and an error of 0.1 eV in a barrier changes a rate 49-fold at 25 °C and 5.6-fold at 400 °C.", "hopping, in the easiest direction": {"prefactor": "2.4e12, 2.4e12, 2.4e12, 2.4e12 (from vibrations of 1.7, 1.8 and 5.4 THz at the site, and 1.3 and 5.3 THz across the saddle)", "rev-vdW-DF2": "1.2e9, 5.6e9, 3.2e10, 8.3e10", "r²SCAN+rVV10": "1.0e9, 4.8e9, 2.8e10, 7.6e10", "RPBE": "2.1e9, 8.6e9, 4.3e10, 1.1e11", "fastest_over_slowest": "2.1, 1.8, 1.5, 1.4"}}, "routes_in_rev-vdW-DF2": {"barrier for hopping, in the easiest direction": "Routes of this height span the whole plane. On the corrected potential one of them has 1 move, of 3.0 Å, and advances by (0.0, -3.0) Å."}, "sites_and_saddles_in_rev-vdW-DF2": {"lowest site": {"nearest_neighbours_A": "1 Ti at 2.62, 1 Ti at 2.63, 1 Ti at 2.64", "height_over_the_clean_slab's_outermost_atom_A": 2.01, "most_displaced_atom_of_the_slab": "Ti, by 0.07 Å", "adatom's_Bader_charge_e": -0.52, "adatom's_Hirshfeld_moment_muB_along_the_top_layer's": -1.75, "change_in_the_work_function_eV": -0.5, "atoms_around_the_adatom_A": "Nb 0.00 0.00 0.00; Ti 0.81 1.43 -2.04; Ti 0.81 -1.46 -2.03; Ti -1.69 -0.02 -2.03; N 1.70 -0.02 -3.18; N -0.88 1.47 -3.18; N -0.88 -1.51 -3.17; Ti 3.37 -0.02 -1.99; Ti -1.72 2.92 -1.99; Ti -1.72 -2.96 -1.98"}, "saddle of the hop": {"energy_over_the_lowest_site_eV": 0.195, "nearest_neighbours_A": "1 Ti at 2.56, 1 Ti at 2.69, 1 Ti at 2.72", "height_over_the_clean_slab's_outermost_atom_A": 2.03, "most_displaced_atom_of_the_slab": "N, by 0.12 Å", "adatom's_Bader_charge_e": -0.5, "adatom's_Hirshfeld_moment_muB_along_the_top_layer's": -1.86, "change_in_the_work_function_eV": -0.54, "adatom's_rough_share_of_the_motion_along_the_path": 0.94, "atoms_around_the_adatom_A": "Nb 0.00 0.00 0.00; Ti -0.72 1.30 -2.09; Ti -0.71 -1.59 -2.05; Ti 1.78 -0.15 -2.05; N 0.12 -0.16 -3.26; Ti -3.28 -0.15 -2.00; Ti 1.82 2.79 -2.01; Ti 1.83 -3.12 -2.01"}}, "clean_surface": {"work_function_eV": {"rev-vdW-DF2": 4.71, "r²SCAN+rVV10": 4.57, "RPBE": 4.34}, "top_layer's_d_band_centre_from_the_Fermi_level_eV": {"rev-vdW-DF2": {"Ti": 1.06}}, "largest_Hirshfeld_moment_of_an_atom_muB": {"rev-vdW-DF2": 0.62, "r²SCAN+rVV10": 0.79, "RPBE": 0.7}}, "free_atom": {"moment_muB": {"rev-vdW-DF2": 5.0, "r²SCAN+rVV10": 5.0, "RPBE": 5.0}, "has_fractional_occupations_in": ["rev-vdW-DF2"]}, "notes_on_the_results": {"doubts": ["For the lowest site, the program warned in rev-vdW-DF2 that it couldn't confirm the electronic state as the lowest.", "For the lowest site and saddle of the hop, the program warned in r²SCAN+rVV10 that it couldn't confirm the electronic state as the lowest.", "For the lowest site and saddle of the hop, the program warned in RPBE that it couldn't confirm the electronic state as the lowest."]}, "run_times": ["r²SCAN+rVV10 relaxation of a clean slab (96 atoms): 1,383 s on 16 vCPUs (AMD EPYC).", "rev-vdW-DF2 relaxation of a clean slab, 2 runs (96 atoms): 55 to 459 s each on 16 vCPUs (AMD EPYC).", "search for sites and paths on the learned potential PET-MAD-S v1.6.0 (97 atoms): 116 s on 8 vCPUs (AMD EPYC).", "rev-vdW-DF2 single points that steer the search in the DFT code, 3 runs (97 atoms): 698 to 1,464 s each on 16 vCPUs (Intel Xeon).", "search for sites and paths on the learned potential PET-MAD-S v1.6.0, corrected to the DFT points so far, 2 runs (97 atoms): 236 to 305 s each on 8 vCPUs (AMD EPYC).", "rev-vdW-DF2 points that settle a minimum, and its search for lower states, in the DFT code (97 atoms): 2,853 s on 16 vCPUs (Intel Xeon).", "rev-vdW-DF2 points that settle a saddle, and its search for lower states, in the DFT code (97 atoms): 1,968 s on 16 vCPUs (Intel Xeon).", "rev-vdW-DF2 single point of a clean slab, with the search for lower states, in the DFT code (96 atoms): 538 s on 16 vCPUs (AMD EPYC).", "rev-vdW-DF2 states of a free atom in the DFT code (1 atoms): 48 s on 8 vCPUs (AMD EPYC).", "rev-vdW-DF2 single points for the adatom's vibrations in the DFT code, 2 runs (97 atoms): 692 to 1,471 s each on 16 vCPUs (Intel Xeon, Intel Xeon 6975P-C).", "r²SCAN+rVV10 single point of a clean slab, with the search for lower states, in the DFT code (96 atoms): 1,180 s on 16 vCPUs (AMD EPYC).", "r²SCAN+rVV10 states of a free atom in the DFT code (1 atoms): 95 s on 8 vCPUs (AMD EPYC).", "r²SCAN+rVV10 points that settle a minimum, and its search for lower states, in the DFT code (97 atoms): 2,497 s on 32 vCPUs (AMD EPYC 9755).", "r²SCAN+rVV10 points that settle a saddle, and its search for lower states, in the DFT code (97 atoms): 3,956 s on 32 vCPUs (AMD EPYC 9755).", "RPBE relaxation of a clean slab, 2 runs (96 atoms): 45 to 466 s each on 16 vCPUs (AMD EPYC).", "RPBE single point of a clean slab, with the search for lower states, in the DFT code (96 atoms): 516 s on 16 vCPUs (AMD EPYC).", "RPBE states of a free atom in the DFT code (1 atoms): 28 s on 8 vCPUs (AMD EPYC).", "RPBE points that settle a minimum, and its search for lower states, in the DFT code (97 atoms): 9,014 s on 16 vCPUs (Intel Xeon).", "RPBE points that settle a saddle, and its search for lower states, in the DFT code (97 atoms): 6,081 s on 16 vCPUs (Intel Xeon)."]}